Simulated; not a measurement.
{"formula": "Zn2SnO4", "space_group": "Imma", "property": "point defect", "of": {"defect": "interstitial H"}, "method": {"name": "HSE06 supercell at one k-point, with the atoms held where r²SCAN left them after a search in PBEsol, and corrected for its size", "program": "VASP 6.6.1, with our DFT code for the band gap and the permittivities, and pydefect 0.10.1 for the correction", "known_error": "Hydrogen's levels were 0.09 eV from measured ones on average in eight semiconductors."}, "notes": ["Charges from +1 to −1 were calculated, in a supercell of 84 atoms whose images lie 10.5 Å apart. There, at one mean-value k-point, away from Γ, VASP relaxed 13 defect structures with PBEsol, and then, with r²SCAN, the best at each charge that the defect held. A relaxation stops, often at its first step in the second functional, once it is predicted to gain under 4 meV more in the first or 8 meV in the second, and that gain is counted. One that runs out of steps may have up to 50 meV left. The size correction (after Kumagai and Oba) uses a static permittivity of 10.7 to 11.2 by axis.", "Only its likeliest places were calculated, so a lower one may have been missed. Only the nearest neighbours are listed, so longer bonds may be left out.", "The remaining notes are on the crystal's structure and ground state.", "The gap of an oxide of Zn, Cd, In or tetravalent Sn in r²SCAN is often half the real one."], "caution": "Some of these results are doubtful; see the notes after them.", "structure": {"cell": {"a": 5.996, "b": 6.236, "c": 8.672}, "sites": [["Zn", "4c", 0.25, 0.25, 0.25], ["Zn", "4e", 0, 0.25, 0.641], ["Sn", "4a", 0, 0, 0], ["O", "8h", 0, 0.0168, 0.2348], ["O", "8i", 0.2332, 0.25, 0.0008]], "relaxed_in": "r²SCAN", "starting_structure": "a calculated one from the Materials Project"}, "values": {"host_band_gap_eV": 2.82, "stable_charges": [1, 0], "transition_levels": [{"charges": "+1/0", "above_valence_band_eV": 2.79, "below_conduction_band_eV": 0.03, "kind": "shallow donor"}]}, "ground_state": {"method": "r²SCAN", "program": "our DFT code", "energy_above_hull_meV_per_atom": 19, "magnetic_order": "none"}, "notes_on_the_results": {"notes": ["VASP then ran HSE06 on two of the defect's structures and on the perfect cell, with the atoms held. Those are the states that were stable in r²SCAN or might become so, and the hybrid hasn't tested any other charge. The valence-band top is the perfect cell's highest level, moved by r²SCAN's step from its k-point to the true top, and the gap of 2.8 eV is HSE06's by our DFT code. These values leave out spin–orbit coupling, which hardly changes the ground state's gap.", "As the Fermi level rises through the gap, the defect's charge goes from +1 to 0. (+1/0) is shallow: no deeper state of its electron was found, and a hydrogen-like model with a calculated band mass of 0.25 free-electron masses binds it by roughly 0.029 eV. No negative state was found to be stable in the gap.", "Counting from the valence-band top, the study from r²SCAN's energies, in the same gap, has (+1/0) shallow, about 0.029 eV from the conduction-band bottom by a hydrogen-like model.", "At a charge of +1, it has 1 O at 1.01 Å.", "In HSE06 some of the charge is in a band at a charge of 0, so that state is left out.", "These further numbers aren't settled. A state at a charge of 0 isn't counted, since some of the charge is in a band. If it is counted, then by HSE06's own states, at +1 and 0, (+1/0) lies 0.75 eV inside the conduction band. The energy of so spread an electron depends on the cell. At its one k-point, the perfect crystal's lowest empty level lies 1.03 eV above the conduction-band bottom, and the electron gains up to 0.13 eV by exchange with itself.", "A shallow level's depth isn't the hybrid's own, since the model takes its mass and permittivity from the study in r²SCAN. HSE06 often makes so wide a gap too narrow, by a few tenths of an eV or, in the widest, by over 2 eV, so levels may lie further from one edge or both than is given, and one just inside the true gap may be missed.", "The remaining notes are on the crystal's structure and ground state.", "Learned potentials relaxed some other structures of this formula and put them higher, and DFT didn't calculate them, so one may still be lower."]}, "run_times": {"this_property": ["Our DFT code, r²SCAN single point (14 atoms, 4×4×4 k-mesh): 7 s on 4 vCPUs (AMD EPYC).", "Our DFT code, HSE06 single point (14 atoms, 4×4×4 k-mesh): 36 s on 16 vCPUs (AMD EPYC).", "Our DFT code, r²SCAN single point with band energies (14 atoms, 5×5×5 k-mesh, bands at 4 k-points): 9 s on 4 vCPUs (AMD EPYC).", "Our DFT code, r²SCAN DFPT Γ-point phonons, permittivity and Born charges with their ground state (14 atoms, 5×5×5 k-mesh, further k-points of its own for the field's response): 59 s on 16 vCPUs (AMD EPYC).", "pydefect, finite-size charge corrections, 14 runs: 2 to 3 s each on 4 vCPUs (AMD EPYC), summing to 29 s.", "Its runs, timed or not, include those on the perfect crystal, and the semilocal search for the defect's structures."]}}